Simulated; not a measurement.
{"formula": "Zr3TeCl7", "space_group": "P3m1", "property": "band gap", "method": {"name": "HSE06, without phonons or spin–orbit coupling, but for the values that name the coupling", "program": "dft", "known_error": "We have no test on such magnets, and in our tests on 44 magnetic insulators of 3d metals HSE06 missed the measured gap by 0.7 eV on average."}, "notes": ["Whether the gap is direct is judged in the zone of the magnetic cell, which is twice as large as the crystal's primitive cell and folds its bands.", "That is with the moments along c, and is only an estimate, since a magnet's band edges may be other states in the two methods.", "The remaining notes are on the crystal's structure and ground state.", "r²SCAN+rVV10 can choose the wrong magnetic order, or give one to a crystal that really has none."], "caution": "The crystal's structure or ground state is in some doubt; see the notes after the results.", "structure": {"cell": {"a": 7.306, "c": 6.601}, "sites": [["Zr", "3d", 0.1509, 0.8491, 0], ["Te", "1a", 0, 0, 0.3134], ["Cl", "1b", "1/3", "2/3", 0.7786], ["Cl", "3d", 0.4964, 0.5036, 0.2015], ["Cl", "3d", 0.8341, 0.1659, 0.7661]], "relaxed_in": "r²SCAN+rVV10", "starting_structure": "a calculated one from the Alexandria database"}, "values": {"band_gap_eV": 1.17, "gap_type": "indirect", "least_direct_gap_eV": 1.29, "band_gap_with_spin_orbit_eV": 1.16, "sizes_of_the_largest_moments_within_atomic_spheres_μB": {"Zr": 0.5}}, "ground_state": {"method": "r²SCAN+rVV10", "program": "dft", "energy_above_hull_meV_per_atom": 5, "band_gap_eV": 0.65, "band_gap_with_spin_orbit_eV": 0.64, "magnetic_order": "antiferromagnetic"}, "notes_on_the_results": {"notes": ["The gap with spin–orbit coupling is HSE06's, less the 0.01 eV that the coupling takes from the gap in r²SCAN+rVV10 on this structure.", "The remaining notes are on the crystal's structure and ground state.", "In its magnetic order, a distortion shifts atoms by up to 0.01 Å, which is averaged out in the structure that is given."]}, "run_times": {"this_property": ["HSE06 single point with band energies (22 atoms, 18 k-points, bands at 6 k-points, spin-polarised): 45 s on 32 vCPUs (AMD EPYC)."]}}